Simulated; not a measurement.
{"formula": "Fe5Co", "space_group": "P-3m1", "property": "optical response and colour of a metal", "method": {"name": "r²SCAN", "program": "dft", "known_error": "In our tests on 21 metals, its reflectance near 633 nm missed the measured one by 4 percentage points in the median, but by 19 to 28 in copper, TiN and AuAl₂, and in an earlier test by 38 in VN."}, "notes": ["The spectrum is that of independent particles, without local fields or spin–orbit coupling. The free electrons' damping isn't calculated, but taken as 0.1 eV. The transitions between bands are smeared by 0.1 eV, and their lifetimes, which would smooth peaks and dips, are left out.", "A reflectance is a flat surface's at normal incidence, and the colour is that of its mirror reflection in daylight. They and ε are means over polarisations. The film is free-standing and has that mean ε, and the sunlight is AM1.5G. The sphere is far smaller than the wavelength, and a value for a range is a mean over photon energy. The dip is the lowest clear local minimum from 390 to 750 nm, and its place is only rough.", "These are the figures of the magnetic order that is given, and can change much with that order. The plasma energy and colour can be far off if the moments are false.", "The lowest plasmon is taken as the first energy at which ε₁ rises through zero with an ε₂ under 2, or under 5 if that zero is sharp. The strongest peak of energy loss can lie far higher.", "The remaining notes are on the crystal's structure and ground state.", "r²SCAN puts the magnetic metals Cr, Fe and Co too low in energy beside many of their compounds, so one that has been made can seem unstable, most of all where that element is among its competing phases.", "r²SCAN can give a metal moments that are too large, or that the real one lacks, and can choose the wrong order."], "caution": "The crystal's structure or ground state is in some doubt; see the notes after the results.", "values": {"unscreened_plasma_energy_of_free_electrons_eV": 6.08, "polarisation_of_plasmon_and_onset": "none, as they are those of the mean ε", "lowest_plasmon_eV": 7.04, "interband_onset_eV": null, "reflectance_percent": {"450 nm": 50, "550 nm": 54, "633 nm": 57, "650 nm": 57}, "permittivity_at_633_nm": {"ε1": -2.7, "ε2": 21}, "dip_in_reflectance": {"wavelength_nm": 430, "reflectance_percent": 49}, "interband_ε2": {"0.5 eV": 31, "0.75 eV": 30, "1 eV": 22, "1.25 eV": 22, "1.5 eV": 22, "2 eV": 20, "3 eV": 16, "5 eV": 6.0}, "plasmonic_quality_−ε1/ε2_at_633_nm": 0.13, "colour_CIELAB": {"L*": 79, "a*": 0, "b*": 5, "C*": 5}, "sunlight_absorbed_by_an_opaque_piece_percent": 38, "daylight_through_a_10_nm_film_percent": 24, "width_of_hyperbolic_range_eV": 0.0, "absorption_of_a_small_sphere_in_water_um2_per_um3": {"400 to 700 nm": 15, "700 to 1350 nm": 5.7}, "mean_interband_ε2_from_800_to_2500_nm": 25}, "structure": {"cell": {"a": 4.032, "c": 4.921}, "sites": [["Fe", "1a", 0, 0, 0], ["Fe", "2d", "1/3", "2/3", 0.1607], ["Fe", "2d", "1/3", "2/3", 0.6619], ["Co", "1b", 0, 0, 0.5]], "relaxed_in": "r²SCAN", "starting_structure": "a calculated one from the Alexandria database"}, "ground_state": {"method": "r²SCAN", "program": "dft", "energy_above_hull_meV_per_atom": 12, "magnetic_order": "ferromagnetic"}, "notes_on_the_results": {"notes": ["The free electrons' plasma energy is 6.08 eV (6.1 across c and 6.0 along c). The mean ε₁ first rises through zero at 2.76 eV, but with an ε₂ of 15 that is too damped to count as a plasmon. The lowest zero that is sharp, or has little loss, is the plasmon at 7.04 eV. By axis, the lowest plasmons are: 7.05 eV (a zero at 2.70 eV is too damped) across c and 7.03 eV (a zero at 2.81 eV is too damped) along c.", "Up to 8 eV, the mean ε₂ of the transitions between bands has a local peak of 6.2 at 7.6 eV. It is already over 1 at 0.3 eV, the lowest energy that is looked at, so no onset is given. A clear window, in which it stays under 1 just above the plasmon, is looked for only where the plasmon lies under 5 eV.", "The absorption of a small sphere of it in water has no strong, clear peak between 0.5 and 5 eV, but rises to 81 μm² per μm³ by 5 eV. The sphere's plasmon needs ε₁ near −3.5 and a small ε₂.", "From 2.70 eV to 2.81 eV, ε₁ is negative for one polarisation and positive for another. But to count as hyperbolic it has to be larger in size than ε₂ in both, and no such range is 0.05 eV wide. Within that stretch it comes nearest at 2.78 eV, where ε is 0.32 + 16i across c and −0.32 + 15i along c.", "The remaining notes are on the crystal's structure and ground state.", "Another structure of this formula, one from Alexandria in space group Cmmm, lies 7 meV per atom below the crystal."]}, "run_times": {"this_property": ["r²SCAN single point with independent-particle optics (6 atoms, 1,152 k-points, 54 empty bands, spin-polarised): 39 min on 4 vCPUs (AMD EPYC)."]}}